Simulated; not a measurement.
{"formula": "Nb2Ni3Pt3", "space_group": "R32", "property": "electric field gradients and quadrupole couplings", "method": {"name": "r²SCAN", "program": "our DFT code", "known_error": "These runs use our DFT code's usual PAW data, as the ground state did."}, "notes": ["The gradients are for atoms at rest. Vzz is the tensor's principal value of largest size. A coupling is the size of eQVzz/h, for the isotope's tabulated quadrupole moment Q (Stone, IAEA, INDC(NDS)-0833, 2021).", "Spin–orbit coupling is left out, which can move the gradients at and beside Pt. In our tests it moved some heavy elements' by next to nothing, and Bi's in Bi₂Se₃ by over half.", "We haven't compared a gradient at Pt with measurement, so the known error doesn't cover it.", "The gradients are those of the magnetic state, whose order, uneven filling of the orbitals or slight distortion can give a site a gradient or an asymmetry that the structure's symmetry forbids. Where it makes a site's atoms differ, the largest is given. An NQR line leaves out the hyperfine field of that order, which would split it."], "caution": "Some of these results are doubtful; see the notes after them.", "structure": {"cell": {"a": 7.102, "c": 7.776}, "sites": [["Nb", "6c", 0, 0, 0.2217], ["Ni", "9d", 0.2952, 0, 0], ["Pt", "9e", 0.7486, 0, 0.5]], "relaxed_in": "r²SCAN", "starting_structure": "a calculated one from the Alexandria database"}, "values": {"sites": {"Nb": {"Vzz_1e21_V_per_m2": 3.21, "asymmetry": 0.02, "isotope": "93Nb", "quadrupole_coupling_size_MHz": 24.9, "highest_NQR_line_MHz": 4.14}, "Ni": {"Vzz_1e21_V_per_m2": -4.47, "asymmetry": 0.71, "isotope": "61Ni", "quadrupole_coupling_size_MHz": 17.5, "highest_NQR_line_MHz": 9.47}, "Pt": {"Vzz_1e21_V_per_m2": 12.9, "asymmetry": 0.2, "Vzz_axis": "at right angles to c"}}}, "ground_state": {"method": "r²SCAN", "program": "our DFT code", "energy_above_hull_meV_per_atom": 94, "magnetic_order": "antiferromagnetic", "kind_of_order_is_decided_in_this_method": false}, "notes_on_the_results": {"notes": ["By Löwdin's projections in our DFT code, Pt's d orbitals hold 8.94 electrons, and dxy + dx²−y² − (dxz + dyz)/2 − dz² is −0.04, with z along the axis of Vzz. These counts move charge from anions to cations, so they compare only between sites with like neighbours, and to about 0.03 electron. A positive imbalance makes Vzz more positive, but uneven p orbitals, which aren't counted, often outweigh it.", "The gradient at Pt is what is left of large parts that cancel.", "The gradient at Ni is less sure than the known error says. In our repeats of gradients over 0.3 × 10²¹ V/m² that passed our other checks, our DFT code's and VASP's sizes differed by over a quarter at 17 of 48 sites of Ni, against 4% of the sites of most other elements.", "At Nb and Ni, a coarser mesh of k-points may change the gradient by up to a quarter, or by 0.04 × 10²¹ V/m² where it is small.", "The remaining notes are on the crystal's structure and ground state.", "The magnetic order is undecided, since the lowest states are too close to rank with confidence. DFT often gives a metal weak moments that the real one lacks, so this one's may not be real."]}, "run_times": {"this_property": ["Our DFT code, r²SCAN single point with electric field gradients (16 atoms, 840 k-points, spin-polarised): 3.2 min on 16 vCPUs (Intel Xeon).", "Our DFT code, r²SCAN single point with electric field gradients on a coarser k-mesh as a check (16 atoms, 400 k-points, spin-polarised): 3.1 min on 16 vCPUs (Intel Xeon).", "Our DFT code, r²SCAN single point (16 atoms, 500 k-points, spin-polarised): 3.8 min on 16 vCPUs (Intel Xeon).", "Together these used 2.7 vCPU-hours."]}}